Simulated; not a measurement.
{"formula": "InCl", "space_group": "Cmcm", "property": "effective masses", "method": {"name": "r²SCAN+rVV10 without spin–orbit coupling or phonons, as the bare bands' conductivity masses, averaged over each edge's carriers at 300 K", "program": "The DFT code and BoltzTraP2 26.3.1", "known_error": "In our tests against HSE06 with spin–orbit coupling, r²SCAN's mean masses were 8% off for the electrons of 12 semiconductors and 13% off for the holes of nine, which were mostly too light."}, "notes": ["The layers lie in the ac plane.", "A carrier's mass is the harmonic mean over directions.", "The distance to the next band is the least at one k-point, among the states within 0.1 eV of the edge.", "Spin–orbit coupling on its heavy atoms can change the masses markedly.", "Coordinates of k are in the reciprocal axes of the conventional cell.", "The remaining notes are on the crystal's structure and ground state.", "The gap of a halide in r²SCAN+rVV10 is typically 25 to 35% too narrow, by our tests."], "caution": "Some of these results are doubtful; see the notes after them.", "structure": {"cell": {"a": 4.187, "b": 12.122, "c": 4.434}, "sites": [["In", "4c", 0, 0.1075, 0.25], ["Cl", "4c", 0, 0.3395, 0.25]], "relaxed_in": "r²SCAN+rVV10", "starting_structure": "a calculated one from the Materials Project"}, "values": {"electron_mass_mₑ": 0.38, "electron_masses_by_direction_mₑ": {"along a": 0.34, "along c": 0.39, "along b": 0.41}, "electron_mass_within_layers_mₑ": 0.37, "electron_density_of_states_mass_mₑ": 0.64, "effective_density_of_conduction_states_at_300_K_per_cm3": 1.3e+19, "conduction_bottom_at": "near k = (0.43, 0, 0)", "distance_to_the_next_conduction_band_eV": 1.11, "hole_mass_mₑ": 0.36, "hole_masses_by_direction_mₑ": {"along c": 0.21, "along a": 0.34, "along b": 1.8}, "hole_mass_within_layers_mₑ": 0.26, "hole_density_of_states_mass_mₑ": 0.72, "effective_density_of_valence_states_at_300_K_per_cm3": 1.5e+19, "valence_top_at": "near k = (0.52, 0.02, 0)", "distance_to_the_next_valence_band_eV": 1.95}, "ground_state": {"method": "r²SCAN+rVV10", "program": "dft", "energy_above_hull_meV_per_atom": 7, "magnetic_order": "none"}, "notes_on_the_results": {"notes": ["HSE06 puts the conduction bottom near k = (0, 1, 0.33), so the electrons' masses may differ from these."]}, "run_times": {"this_property": ["r²SCAN+rVV10 single point with band energies, 7 runs (4 atoms, 100 k-points): from 4 s (bands at 43 k-points) to 12 s (bands at 320 k-points) on 4 vCPUs (AMD EPYC), summing to 52 s.", "BoltzTraP2, band interpolation and Boltzmann transport (4 atoms, 2 bands, 541 irreducible k-points): 31 s on 4 vCPUs (AMD EPYC).", "Together these used 5.5 vCPU-minutes."]}}